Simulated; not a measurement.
{"formula": "Y2Mo2O7", "space_group": "I4_1/a", "property": "Bader charges", "method": {"name": "r²SCAN+U (U = 2.7 eV on Mo), with Bader's analysis of the density", "program": "our DFT code", "known_error": "In our tests on over 100 crystals, our DFT code's and VASP's mean charges of an element differed by 0.01 e in the median, and by about 0.3 e at most, in perchlorates, where our DFT code's match a calculation with all the electrons."}, "notes": ["Sites are numbered by element in the order of the structure's list, and are given only where an element's atoms differ by 0.05 e or more.", "A Bader charge is not an oxidation state: in a salt it's usually smaller, and in an alloy it also counts how the atoms share the space.", "Our own script averages the atoms' charges, and gives any maximum of the density on a bond between two like atoms of a non-metal or metalloid to those atoms.", "The remaining notes are on the crystal's structure and ground state.", "The gap in r²SCAN+U may be too narrow, but a U on Mo or W can also open a gap in a crystal that is really a metal.", "r²SCAN+U can choose the wrong magnetic order, or give one to a crystal that really has none.", "With a U, an order of the d orbitals can distort a crystal far more than it really does."], "values": {"mean_charges_e": {"Y": 2.28, "Mo": 2.37, "O": -1.33}, "charges_of_unlike_sites_e": {"O1": -1.46, "O2": -1.31, "O3": -1.31}, "mean_basin_volumes_Å3": {"Y": 12.3, "Mo": 10.9, "O": 12.9}}, "structure": {"origin_choice": 2, "cell": {"a": 7.288, "c": 10.278}, "sites": [["Y", "8c", 0, 0, 0], ["Mo", "8d", 0, 0, 0.5], ["O", "4a", 0, 0.25, 0.125], ["O", "8e", 0, 0.25, 0.413], ["O", "16f", 0.2102, 0.0337, 0.6334]], "relaxed_in": "r²SCAN+U (U = 2.7 eV on Mo)", "starting_structure": "a measured one from the Crystallography Open Database"}, "ground_state": {"method": "r²SCAN+U", "program": "our DFT code", "energy_above_hull_meV_per_atom": 0, "magnetic_order": "ferromagnetic"}, "notes_on_the_results": {"notes": ["The remaining notes are on the crystal's structure and ground state.", "The crystal's relaxation began in space group Fd-3m with 22 atoms in the primitive cell, and didn't keep that symmetry."]}, "run_times": {"this_property": ["Our DFT code, r²SCAN+U single point with Bader charges (22 atoms, 6×6×6 k-mesh, spin-polarised): 37 s on 16 vCPUs (AMD EPYC)."]}}